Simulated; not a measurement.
{"series": "A molecule breaks one of a surface atom's bonds (the etchant: NH₃; the proton's relay: none; the surface: Ge(111), with one X on each top Ge atom; the site: 1; the bond: to X; the atom's end groups: X; the atom's bonds to the solid: 3)", "what_changes": "the halogen X", "about": "These values are gathered from the members' own records, and the series may have further members that aren't given here. A pair of members is compared in the methods that have both. The methods disagree on it if two put it in opposite orders, each by more than any stated margin, and it's otherwise too close to tell if one is within that margin. Signs are counted likewise. A percentage is null where the mean size is within the margin. Agreement between methods doesn't show that they're right.", "quantities": [{"quantity": "the barrier from the lowest earlier minimum on the surface to the saddle, in eV", "methods_and_checks": [{"for": ["F"], "about": "Plane-wave PAW DFT on slabs in the DFT code, with no zero-point terms. A learned potential proposed the structures, r²SCAN+rVV10 converged them, and any other method is a single point on those. Where 17 saddles from the same search were set against experiments, mostly for small molecules on silicon and metals, r²SCAN+rVV10's energy from the gas was off by 0.38 eV on average (70% of their mean size), and too low in 16. Against seven measured activation energies of eliminations from silanes, halodisilanes and germanes in the gas, r²SCAN+rVV10 with zero-point terms was off by 0.18 eV on average (8%), and missed our mark on the changes between like reactions (0.28 eV off, or about 100% of their mean size). On those molecules ωB97M-V (7%) and CCSD(T) (5%) met our marks. The highest step of one atom's removal didn't predict the measured activation energies of eight whole etches of Si and SiO₂, and missed our mark. Three of those, all by halogens or their atoms, had a stage for which no path to a stable product was found, and the other five were off by 0.8 eV on average (about 80%). RPBE has no dispersion term, so can put a state that dispersion binds, as it does a large adsorbed molecule, far too high. The methods' agreement is therefore also counted without it."}, {"for": ["Br"], "about": "Plane-wave PAW DFT on slabs in the DFT code, with no zero-point terms. A learned potential proposed the structures, r²SCAN+rVV10 converged them, and any other method is a single point on those. Where 17 saddles from the same search were set against experiments, mostly for small molecules on silicon and metals, r²SCAN+rVV10's energy from the gas was off by 0.38 eV on average (70% of their mean size), and too low in 16. Against seven measured activation energies of eliminations from silanes, halodisilanes and germanes in the gas, r²SCAN+rVV10 with zero-point terms was off by 0.18 eV on average (8%), and missed our mark on the changes between like reactions (0.28 eV off, or about 100% of their mean size). On those molecules ωB97M-V (7%) and CCSD(T) (5%) met our marks. The highest step of one atom's removal didn't predict the measured activation energies of eight whole etches of Si and SiO₂, and missed our mark. Three of those, all by halogens or their atoms, had a stage for which no path to a stable product was found, and the other five were off by 0.8 eV on average (about 80%). RPBE has no dispersion term, so can put a state that dispersion binds, as it does a large adsorbed molecule, far too high. The methods' agreement is therefore also counted without it. A value “on a cluster” is a hybrid's on the slab, corrected to the named method on a cluster that is cut from it, and so isn't independent of that hybrid's."}], "members": [{"member": "F", "note": "Its own record lists a doubt. Its saddle is very loose, or another motion's.", "r²SCAN+rVV10": 0.6, "HSE06-D3(BJ)": 0.51, "rev-vdW-DF2": 0.62, "RPBE": 0.49, "ωB97M-V": 0.57}, {"member": "Br", "note": "Its own record lists a doubt.", "r²SCAN+rVV10": 0.98, "HSE06-D3(BJ)": 1.01, "rev-vdW-DF2": 0.94, "RPBE": 1.6, "ωB97M-V on a cluster": 1.07}], "agreement": {"margin": 0.03, "all methods but RPBE and ωB97M-V on a cluster": {"on_each_member's_sign": {"agree": 2, "disagree": 0}, "on_each_pair's_order": {"agree": 1, "disagree": 0}}, "all methods": {"on_each_member's_sign": {"agree": 2, "disagree": 0}, "on_each_pair's_order": {"agree": 1, "disagree": 0}}, "HSE06-D3(BJ) against r²SCAN+rVV10": {"on_each_member's_sign": {"agree": 2, "disagree": 0}, "on_each_pair's_order": {"agree": 1, "disagree": 0}, "mean_difference": -0.03, "mean_absolute_difference_as_percent_of_the_mean_size": 7.6, "mean_absolute_difference_in_changes_between_members_as_percent_of_their_mean_size": 31.6}, "rev-vdW-DF2 against r²SCAN+rVV10": {"on_each_member's_sign": {"agree": 2, "disagree": 0}, "on_each_pair's_order": {"agree": 1, "disagree": 0}, "mean_difference": -0.01, "mean_absolute_difference_as_percent_of_the_mean_size": 3.8, "mean_absolute_difference_in_changes_between_members_as_percent_of_their_mean_size": 15.8}, "RPBE against r²SCAN+rVV10": {"on_each_member's_sign": {"agree": 2, "disagree": 0}, "on_each_pair's_order": {"agree": 1, "disagree": 0}, "mean_difference": 0.255, "mean_absolute_difference_as_percent_of_the_mean_size": 46.2, "mean_absolute_difference_in_changes_between_members_as_percent_of_their_mean_size": 192.1}}}, {"quantity": "the largest rise on the whole way from the reactants to the products, any desorption included, in eV", "methods_and_checks": [{"for": ["F"], "about": "Plane-wave PAW DFT on slabs in the DFT code, with no zero-point terms. A learned potential proposed the structures, r²SCAN+rVV10 converged them, and any other method is a single point on those. Where 17 saddles from the same search were set against experiments, mostly for small molecules on silicon and metals, r²SCAN+rVV10's energy from the gas was off by 0.38 eV on average (70% of their mean size), and too low in 16. Against seven measured activation energies of eliminations from silanes, halodisilanes and germanes in the gas, r²SCAN+rVV10 with zero-point terms was off by 0.18 eV on average (8%), and missed our mark on the changes between like reactions (0.28 eV off, or about 100% of their mean size). On those molecules ωB97M-V (7%) and CCSD(T) (5%) met our marks. The highest step of one atom's removal didn't predict the measured activation energies of eight whole etches of Si and SiO₂, and missed our mark. Three of those, all by halogens or their atoms, had a stage for which no path to a stable product was found, and the other five were off by 0.8 eV on average (about 80%). RPBE has no dispersion term, so can put a state that dispersion binds, as it does a large adsorbed molecule, far too high. The methods' agreement is therefore also counted without it."}, {"for": ["Br"], "about": "Plane-wave PAW DFT on slabs in the DFT code, with no zero-point terms. A learned potential proposed the structures, r²SCAN+rVV10 converged them, and any other method is a single point on those. Where 17 saddles from the same search were set against experiments, mostly for small molecules on silicon and metals, r²SCAN+rVV10's energy from the gas was off by 0.38 eV on average (70% of their mean size), and too low in 16. Against seven measured activation energies of eliminations from silanes, halodisilanes and germanes in the gas, r²SCAN+rVV10 with zero-point terms was off by 0.18 eV on average (8%), and missed our mark on the changes between like reactions (0.28 eV off, or about 100% of their mean size). On those molecules ωB97M-V (7%) and CCSD(T) (5%) met our marks. The highest step of one atom's removal didn't predict the measured activation energies of eight whole etches of Si and SiO₂, and missed our mark. Three of those, all by halogens or their atoms, had a stage for which no path to a stable product was found, and the other five were off by 0.8 eV on average (about 80%). RPBE has no dispersion term, so can put a state that dispersion binds, as it does a large adsorbed molecule, far too high. The methods' agreement is therefore also counted without it. A value “on a cluster” is a hybrid's on the slab, corrected to the named method on a cluster that is cut from it, and so isn't independent of that hybrid's."}], "members": [{"member": "F", "note": "Its own record lists a doubt.", "r²SCAN+rVV10": 1.08, "HSE06-D3(BJ)": 0.86, "rev-vdW-DF2": 1.04, "RPBE": 0.55, "ωB97M-V": 0.95}, {"member": "Br", "note": "Its own record lists a doubt.", "r²SCAN+rVV10": 0.98, "HSE06-D3(BJ)": 1.04, "rev-vdW-DF2": 0.94, "RPBE": 1.64, "ωB97M-V on a cluster": 1.07}], "agreement": {"margin": 0.03, "all methods but RPBE and ωB97M-V on a cluster": {"on_each_member's_sign": {"agree": 2, "disagree": 0}, "on_each_pair's_order": {"agree": 0, "disagree": 1}}, "all methods": {"on_each_member's_sign": {"agree": 2, "disagree": 0}, "on_each_pair's_order": {"agree": 0, "disagree": 1}}, "HSE06-D3(BJ) against r²SCAN+rVV10": {"on_each_member's_sign": {"agree": 2, "disagree": 0}, "on_each_pair's_order": {"agree": 0, "disagree": 1}, "mean_difference": -0.08, "mean_absolute_difference_as_percent_of_the_mean_size": 13.6, "mean_absolute_difference_in_changes_between_members_as_percent_of_their_mean_size": 280.0}, "rev-vdW-DF2 against r²SCAN+rVV10": {"on_each_member's_sign": {"agree": 2, "disagree": 0}, "on_each_pair's_order": {"agree": 1, "disagree": 0}, "mean_difference": -0.04, "mean_absolute_difference_as_percent_of_the_mean_size": 3.9, "mean_absolute_difference_in_changes_between_members_as_percent_of_their_mean_size": 0.0}, "RPBE against r²SCAN+rVV10": {"on_each_member's_sign": {"agree": 2, "disagree": 0}, "on_each_pair's_order": {"agree": 0, "disagree": 1}, "mean_difference": 0.065, "mean_absolute_difference_as_percent_of_the_mean_size": 57.8, "mean_absolute_difference_in_changes_between_members_as_percent_of_their_mean_size": 1190.0}}}, {"quantity": "the saddle's energy from the gas, in eV", "methods_and_checks": [{"for": ["F"], "about": "Plane-wave PAW DFT on slabs in the DFT code, with no zero-point terms. A learned potential proposed the structures, r²SCAN+rVV10 converged them, and any other method is a single point on those. Where 17 saddles from the same search were set against experiments, mostly for small molecules on silicon and metals, r²SCAN+rVV10's energy from the gas was off by 0.38 eV on average (70% of their mean size), and too low in 16. Against seven measured activation energies of eliminations from silanes, halodisilanes and germanes in the gas, r²SCAN+rVV10 with zero-point terms was off by 0.18 eV on average (8%), and missed our mark on the changes between like reactions (0.28 eV off, or about 100% of their mean size). On those molecules ωB97M-V (7%) and CCSD(T) (5%) met our marks. The highest step of one atom's removal didn't predict the measured activation energies of eight whole etches of Si and SiO₂, and missed our mark. Three of those, all by halogens or their atoms, had a stage for which no path to a stable product was found, and the other five were off by 0.8 eV on average (about 80%). RPBE has no dispersion term, so can put a state that dispersion binds, as it does a large adsorbed molecule, far too high. The methods' agreement is therefore also counted without it."}, {"for": ["Br"], "about": "Plane-wave PAW DFT on slabs in the DFT code, with no zero-point terms. A learned potential proposed the structures, r²SCAN+rVV10 converged them, and any other method is a single point on those. Where 17 saddles from the same search were set against experiments, mostly for small molecules on silicon and metals, r²SCAN+rVV10's energy from the gas was off by 0.38 eV on average (70% of their mean size), and too low in 16. Against seven measured activation energies of eliminations from silanes, halodisilanes and germanes in the gas, r²SCAN+rVV10 with zero-point terms was off by 0.18 eV on average (8%), and missed our mark on the changes between like reactions (0.28 eV off, or about 100% of their mean size). On those molecules ωB97M-V (7%) and CCSD(T) (5%) met our marks. The highest step of one atom's removal didn't predict the measured activation energies of eight whole etches of Si and SiO₂, and missed our mark. Three of those, all by halogens or their atoms, had a stage for which no path to a stable product was found, and the other five were off by 0.8 eV on average (about 80%). RPBE has no dispersion term, so can put a state that dispersion binds, as it does a large adsorbed molecule, far too high. The methods' agreement is therefore also counted without it. A value “on a cluster” is a hybrid's on the slab, corrected to the named method on a cluster that is cut from it, and so isn't independent of that hybrid's."}], "members": [{"member": "F", "note": "Its own record lists a doubt. Its saddle is very loose, or another motion's.", "r²SCAN+rVV10": -0.25, "HSE06-D3(BJ)": -0.25, "rev-vdW-DF2": -0.24, "RPBE": 0.25, "ωB97M-V": -0.21}, {"member": "Br", "note": "Its own record lists a doubt.", "r²SCAN+rVV10": 0.82, "HSE06-D3(BJ)": 0.86, "rev-vdW-DF2": 0.8, "RPBE": 1.64, "ωB97M-V on a cluster": 0.93}], "agreement": {"margin": 0.03, "all methods but RPBE and ωB97M-V on a cluster": {"on_each_member's_sign": {"agree": 2, "disagree": 0}, "on_each_pair's_order": {"agree": 1, "disagree": 0}}, "all methods": {"on_each_member's_sign": {"agree": 1, "disagree": 1}, "on_each_pair's_order": {"agree": 1, "disagree": 0}}, "HSE06-D3(BJ) against r²SCAN+rVV10": {"on_each_member's_sign": {"agree": 2, "disagree": 0}, "on_each_pair's_order": {"agree": 1, "disagree": 0}, "mean_difference": 0.02, "mean_absolute_difference_as_percent_of_the_mean_size": 3.7, "mean_absolute_difference_in_changes_between_members_as_percent_of_their_mean_size": 3.7}, "rev-vdW-DF2 against r²SCAN+rVV10": {"on_each_member's_sign": {"agree": 2, "disagree": 0}, "on_each_pair's_order": {"agree": 1, "disagree": 0}, "mean_difference": -0.005, "mean_absolute_difference_as_percent_of_the_mean_size": 2.8, "mean_absolute_difference_in_changes_between_members_as_percent_of_their_mean_size": 2.8}, "RPBE against r²SCAN+rVV10": {"on_each_member's_sign": {"agree": 1, "disagree": 1}, "on_each_pair's_order": {"agree": 1, "disagree": 0}, "mean_difference": 0.66, "mean_absolute_difference_as_percent_of_the_mean_size": 123.4, "mean_absolute_difference_in_changes_between_members_as_percent_of_their_mean_size": 29.9}}}, {"quantity": "the adsorption energy, in eV", "methods_and_checks": [{"for": ["F"], "about": "Plane-wave PAW DFT on slabs in the DFT code, with no zero-point terms. A learned potential proposed the structures, r²SCAN+rVV10 converged them, and any other method is a single point on those. Where 17 saddles from the same search were set against experiments, mostly for small molecules on silicon and metals, r²SCAN+rVV10's energy from the gas was off by 0.38 eV on average (70% of their mean size), and too low in 16. Against seven measured activation energies of eliminations from silanes, halodisilanes and germanes in the gas, r²SCAN+rVV10 with zero-point terms was off by 0.18 eV on average (8%), and missed our mark on the changes between like reactions (0.28 eV off, or about 100% of their mean size). On those molecules ωB97M-V (7%) and CCSD(T) (5%) met our marks. The highest step of one atom's removal didn't predict the measured activation energies of eight whole etches of Si and SiO₂, and missed our mark. Three of those, all by halogens or their atoms, had a stage for which no path to a stable product was found, and the other five were off by 0.8 eV on average (about 80%). RPBE has no dispersion term, so can put a state that dispersion binds, as it does a large adsorbed molecule, far too high. The methods' agreement is therefore also counted without it."}, {"for": ["Br"], "about": "Plane-wave PAW DFT on slabs in the DFT code, with no zero-point terms. A learned potential proposed the structures, r²SCAN+rVV10 converged them, and any other method is a single point on those. Where 17 saddles from the same search were set against experiments, mostly for small molecules on silicon and metals, r²SCAN+rVV10's energy from the gas was off by 0.38 eV on average (70% of their mean size), and too low in 16. Against seven measured activation energies of eliminations from silanes, halodisilanes and germanes in the gas, r²SCAN+rVV10 with zero-point terms was off by 0.18 eV on average (8%), and missed our mark on the changes between like reactions (0.28 eV off, or about 100% of their mean size). On those molecules ωB97M-V (7%) and CCSD(T) (5%) met our marks. The highest step of one atom's removal didn't predict the measured activation energies of eight whole etches of Si and SiO₂, and missed our mark. Three of those, all by halogens or their atoms, had a stage for which no path to a stable product was found, and the other five were off by 0.8 eV on average (about 80%). RPBE has no dispersion term, so can put a state that dispersion binds, as it does a large adsorbed molecule, far too high. The methods' agreement is therefore also counted without it. A value “on a cluster” is a hybrid's on the slab, corrected to the named method on a cluster that is cut from it, and so isn't independent of that hybrid's."}], "members": [{"member": "F", "note": "Its own record lists a doubt.", "r²SCAN+rVV10": -0.85, "HSE06-D3(BJ)": -0.75, "rev-vdW-DF2": -0.83, "RPBE": -0.22, "ωB97M-V": -0.76}, {"member": "Br", "note": "Its own record lists a doubt.", "r²SCAN+rVV10": -0.16, "HSE06-D3(BJ)": -0.15, "rev-vdW-DF2": -0.14, "RPBE": 0.04, "ωB97M-V on a cluster": -0.14}], "agreement": {"margin": 0.03, "all methods but RPBE and ωB97M-V on a cluster": {"on_each_member's_sign": {"agree": 2, "disagree": 0}, "on_each_pair's_order": {"agree": 1, "disagree": 0}}, "all methods": {"on_each_member's_sign": {"agree": 1, "disagree": 1}, "on_each_pair's_order": {"agree": 1, "disagree": 0}}, "HSE06-D3(BJ) against r²SCAN+rVV10": {"on_each_member's_sign": {"agree": 2, "disagree": 0}, "on_each_pair's_order": {"agree": 1, "disagree": 0}, "mean_difference": 0.055, "mean_absolute_difference_as_percent_of_the_mean_size": 10.9, "mean_absolute_difference_in_changes_between_members_as_percent_of_their_mean_size": 13.0}, "rev-vdW-DF2 against r²SCAN+rVV10": {"on_each_member's_sign": {"agree": 2, "disagree": 0}, "on_each_pair's_order": {"agree": 1, "disagree": 0}, "mean_difference": 0.02, "mean_absolute_difference_as_percent_of_the_mean_size": 4.0, "mean_absolute_difference_in_changes_between_members_as_percent_of_their_mean_size": 0.0}, "RPBE against r²SCAN+rVV10": {"on_each_member's_sign": {"agree": 1, "disagree": 1}, "on_each_pair's_order": {"agree": 1, "disagree": 0}, "mean_difference": 0.415, "mean_absolute_difference_as_percent_of_the_mean_size": 82.2, "mean_absolute_difference_in_changes_between_members_as_percent_of_their_mean_size": 62.3}}}, {"quantity": "the reaction energy, in eV", "methods_and_checks": [{"for": ["F"], "about": "Plane-wave PAW DFT on slabs in the DFT code, with no zero-point terms. A learned potential proposed the structures, r²SCAN+rVV10 converged them, and any other method is a single point on those. Where 17 saddles from the same search were set against experiments, mostly for small molecules on silicon and metals, r²SCAN+rVV10's energy from the gas was off by 0.38 eV on average (70% of their mean size), and too low in 16. Against seven measured activation energies of eliminations from silanes, halodisilanes and germanes in the gas, r²SCAN+rVV10 with zero-point terms was off by 0.18 eV on average (8%), and missed our mark on the changes between like reactions (0.28 eV off, or about 100% of their mean size). On those molecules ωB97M-V (7%) and CCSD(T) (5%) met our marks. The highest step of one atom's removal didn't predict the measured activation energies of eight whole etches of Si and SiO₂, and missed our mark. Three of those, all by halogens or their atoms, had a stage for which no path to a stable product was found, and the other five were off by 0.8 eV on average (about 80%). RPBE has no dispersion term, so can put a state that dispersion binds, as it does a large adsorbed molecule, far too high. The methods' agreement is therefore also counted without it."}, {"for": ["Br"], "about": "Plane-wave PAW DFT on slabs in the DFT code, with no zero-point terms. A learned potential proposed the structures, r²SCAN+rVV10 converged them, and any other method is a single point on those. Where 17 saddles from the same search were set against experiments, mostly for small molecules on silicon and metals, r²SCAN+rVV10's energy from the gas was off by 0.38 eV on average (70% of their mean size), and too low in 16. Against seven measured activation energies of eliminations from silanes, halodisilanes and germanes in the gas, r²SCAN+rVV10 with zero-point terms was off by 0.18 eV on average (8%), and missed our mark on the changes between like reactions (0.28 eV off, or about 100% of their mean size). On those molecules ωB97M-V (7%) and CCSD(T) (5%) met our marks. The highest step of one atom's removal didn't predict the measured activation energies of eight whole etches of Si and SiO₂, and missed our mark. Three of those, all by halogens or their atoms, had a stage for which no path to a stable product was found, and the other five were off by 0.8 eV on average (about 80%). RPBE has no dispersion term, so can put a state that dispersion binds, as it does a large adsorbed molecule, far too high. The methods' agreement is therefore also counted without it. A value “on a cluster” is a hybrid's on the slab, corrected to the named method on a cluster that is cut from it, and so isn't independent of that hybrid's."}], "members": [{"member": "F", "note": "Its own record lists a doubt.", "r²SCAN+rVV10": 0.23, "HSE06-D3(BJ)": 0.11, "rev-vdW-DF2": 0.18, "RPBE": 0.31, "ωB97M-V": 0.17}, {"member": "Br", "note": "Its own record lists a doubt.", "r²SCAN+rVV10": 0.78, "HSE06-D3(BJ)": 0.88, "rev-vdW-DF2": 0.76, "RPBE": 0.66, "ωB97M-V on a cluster": 0.82}], "agreement": {"margin": 0.03, "all methods but RPBE and ωB97M-V on a cluster": {"on_each_member's_sign": {"agree": 2, "disagree": 0}, "on_each_pair's_order": {"agree": 1, "disagree": 0}}, "all methods": {"on_each_member's_sign": {"agree": 2, "disagree": 0}, "on_each_pair's_order": {"agree": 1, "disagree": 0}}, "HSE06-D3(BJ) against r²SCAN+rVV10": {"on_each_member's_sign": {"agree": 2, "disagree": 0}, "on_each_pair's_order": {"agree": 1, "disagree": 0}, "mean_difference": -0.01, "mean_absolute_difference_as_percent_of_the_mean_size": 21.8, "mean_absolute_difference_in_changes_between_members_as_percent_of_their_mean_size": 40.0}, "rev-vdW-DF2 against r²SCAN+rVV10": {"on_each_member's_sign": {"agree": 2, "disagree": 0}, "on_each_pair's_order": {"agree": 1, "disagree": 0}, "mean_difference": -0.035, "mean_absolute_difference_as_percent_of_the_mean_size": 6.9, "mean_absolute_difference_in_changes_between_members_as_percent_of_their_mean_size": 5.5}, "RPBE against r²SCAN+rVV10": {"on_each_member's_sign": {"agree": 2, "disagree": 0}, "on_each_pair's_order": {"agree": 1, "disagree": 0}, "mean_difference": -0.02, "mean_absolute_difference_as_percent_of_the_mean_size": 19.8, "mean_absolute_difference_in_changes_between_members_as_percent_of_their_mean_size": 36.4}}}]}